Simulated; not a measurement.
{"material": "amorphous Zn₀.₈Si₀.₂O₀.₇₃N₀.₃₁ on GaN", "family": "amorphous insulators on GaN and silicon carbide", "design": {"channel": "GaN", "host": "Zn", "guest": "Si", "share": 0.2, "nitrogen": 0.3}, "what": "one periodic stack of amorphous Zn₀.₈Si₀.₂O₀.₇₃N₀.₃₁ and GaN(0001), with two interfaces", "formula": "Ga120Zn60H18N146O60Si15", "method": "Quenched from the melt with the learned potential PET-MAD, and partly relaxed in r²SCAN with the channel's inner planes held. The barriers use this stack's line-up, HSE06 edges for the channel, and dielectric-dependent PBE0 edges for the vibrating glass. The channel is two mirrored halves, whose backs are capped with hydrogen and face each other across a gap.", "check_against_measurements": {"summary": "Barriers for holes were compared with 18 photoemission values from three groups, mostly of simple oxides on GaN. A change of insulator within one group's values was 0.63 eV off, against 1.03 eV for predicting no change, but among the metal oxides alone it was hardly better than predicting no change. Barriers for electrons failed the same check (1.6 eV off, no better than no change), and oxynitrides, the interface's own dipole and the other properties are unchecked.", "properties": {"barrier for holes": {"bar": "missed, with an error in a change of 0.63 eV, where 0.5 was allowed and predicting no change gives 1.03", "least_change_taken_as_resolved": "0.65 eV"}}, "failed": {"barrier for electrons": "an error in a change of 1.63 eV, against a bar of 0.50 and 1.60 for predicting no change"}}, "known_limit": "Against 12 measured cases on GaN and SiC, ten of this method's conduction edges were within about 0.8 eV, as often high as low. MgO's was about 3 eV too low, and that of an oxide of Al and Ti 1.5 eV too high. So a change in the barrier for electrons between insulators was no better than predicting none.", "caveats": ["By our own rule, a cell is partly crystallised if its cations' strongest Bragg peak is over half a perfect crystal's. Glassy ones have 0.15 to 0.4 of it, and some lie between.", "The hybrid's gaps of these glasses can miss those of real films by about 2 eV either way. Silica's is 9.9 eV against a measured 8.9 (Afanas'ev and Stesmans, 2000), and MgO's barriers on GaN are 2.3 eV for holes and 0.1 for electrons, against a measured 1.2 and 2.8 (Supardan and colleagues, 2019)."], "against_photoemission": "This very pair wasn't compared. In the check's ZnO on GaN, the barrier for holes is 0.71 eV below one group's measured value. Nitrogen moves the valence edge, and this design may miss by another amount.", "quench_ps": 14.4, "partly_crystallised": false, "strongest_bragg_peak_of_the_cations": 0.294, "barriers_ev": {"electrons": 0.552, "holes": -0.367}, "r2scan_gap_at_one_k_point_ev": 1.19, "largest_force_left_ev_angstrom": 0.086, "structure_from_learned_potential": {"lattice_angstrom": [[9.567, 5.524, 0.0], [-9.567, 5.524, 0.0], [0.0, 0.0, 50.22]], "sites_fractional": [["Ga", 0.9933, 0.496, 0.5576], ["Ga", 0.1687, 0.8329, 0.5563], ["Ga", 0.003, 0.001, 0.5603], ["Ga", 0.1631, 0.3336, 0.5596], ["Ga", 0.3302, 0.6662, 0.5587], ["Ga", 0.3317, 0.17, 0.5585], ["Ga", 0.5012, 0.5065, 0.5575], ["Ga", 0.6595, 0.8331, 0.5586], ["Ga", 0.4976, 0.0007, 0.5573], ["Ga", 0.6642, 0.3355, 0.5571], ["Ga", 0.8346, 0.6704, 0.5574], ["Ga", 0.8284, 0.1647, 0.5585], ["N", 0.1624, 0.6618, 0.5458], ["N", 0.3327, 0.0037, 0.5457], ["N", 0.1646, 0.1687, 0.5465], ["N", 0.3291, 0.4999, 0.546], ["N", 0.4951, 0.8334, 0.5452], ["N", 0.4977, 0.3365, 0.5455], ["N", 0.6681, 0.6717, 0.5451], ["N", 0.8321, 0.9995, 0.5473], ["N", 0.6634, 0.1658, 0.5453], ["N", 0.8322, 0.5027, 0.545], ["N", 0.0029, 0.8358, 0.5456], ["N", 0.9966, 0.3298, 0.5461], ["Ga", 0.1663, 0.6655, 0.5067], ["Ga", 0.3337, 0.0012, 0.5066], ["Ga", 0.1661, 0.1669, 0.5073], ["Ga", 0.3325, 0.4997, 0.507], ["Ga", 0.4996, 0.8331, 0.5066], ["Ga", 0.4996, 0.3338, 0.5067], ["Ga", 0.6669, 0.6674, 0.5066], ["Ga", 0.8334, 0.9998, 0.5076], ["Ga", 0.6665, 0.1664, 0.5066], ["Ga", 0.8334, 0.5006, 0.5064], ["Ga", 0.0001, 0.834, 0.5067], ["Ga", 0.9999, 0.3325, 0.507], ["N", 0.0, 0.5, 0.4942], ["N", 0.1667, 0.8333, 0.4942], ["N", 0.0, 0.0, 0.4942], ["N", 0.1667, 0.3333, 0.4942], ["N", 0.3333, 0.6667, 0.4942], ["N", 0.3333, 0.1667, 0.4942], ["N", 0.5, 0.5, 0.4942], ["N", 0.6667, 0.8333, 0.4942], ["N", 0.5, 0.0, 0.4942], ["N", 0.6667, 0.3333, 0.4942], ["N", 0.8333, 0.6667, 0.4942], ["N", 0.8333, 0.1667, 0.4942], ["Ga", 0.0, 0.5, 0.4553], ["Ga", 0.1667, 0.8333, 0.4553], ["Ga", 0.0, 0.0, 0.4553], ["Ga", 0.1667, 0.3333, 0.4553], ["Ga", 0.3333, 0.6667, 0.4553], ["Ga", 0.3333, 0.1667, 0.4553], ["Ga", 0.5, 0.5, 0.4553], ["Ga", 0.6667, 0.8333, 0.4553], ["Ga", 0.5, 0.0, 0.4553], ["Ga", 0.6667, 0.3333, 0.4553], ["Ga", 0.8333, 0.6667, 0.4553], ["Ga", 0.8333, 0.1667, 0.4553], ["N", 0.1667, 0.6667, 0.4425], ["N", 0.3333, 1.0, 0.4425], ["N", 0.1667, 0.1667, 0.4425], ["N", 0.3333, 0.5, 0.4425], ["N", 0.5, 0.8333, 0.4425], ["N", 0.5, 0.3333, 0.4425], ["N", 0.6667, 0.6667, 0.4425], ["N", 0.8333, 1.0, 0.4425], ["N", 0.6667, 0.1667, 0.4425], ["N", 0.8333, 0.5, 0.4425], ["N", 0.0, 0.8333, 0.4425], ["N", 1.0, 0.3333, 0.4425], ["Ga", 0.1667, 0.6667, 0.4035], ["Ga", 0.3333, 1.0, 0.4035], ["Ga", 0.1667, 0.1667, 0.4035], ["Ga", 0.3333, 0.5, 0.4035], ["Ga", 0.5, 0.8333, 0.4035], ["Ga", 0.5, 0.3333, 0.4035], ["Ga", 0.6667, 0.6667, 0.4035], ["Ga", 0.8333, 1.0, 0.4035], ["Ga", 0.6667, 0.1667, 0.4035], ["Ga", 0.8333, 0.5, 0.4035], ["Ga", 0.0, 0.8333, 0.4035], ["Ga", 1.0, 0.3333, 0.4035], ["N", 0.0, 0.5, 0.3908], ["N", 0.1667, 0.8333, 0.3908], ["N", 0.0, 0.0, 0.3908], ["N", 0.1667, 0.3333, 0.3908], ["N", 0.3333, 0.6667, 0.3908], ["N", 0.3333, 0.1667, 0.3908], ["N", 0.5, 0.5, 0.3908], ["N", 0.6667, 0.8333, 0.3908], ["N", 0.5, 0.0, 0.3908], ["N", 0.6667, 0.3333, 0.3908], ["N", 0.8333, 0.6667, 0.3908], ["N", 0.8333, 0.1667, 0.3908], ["Ga", 0.0, 0.5, 0.3518], ["Ga", 0.1667, 0.8333, 0.3518], ["Ga", 0.0, 0.0, 0.3518], ["Ga", 0.1667, 0.3333, 0.3518], ["Ga", 0.3333, 0.6667, 0.3518], ["Ga", 0.3333, 0.1667, 0.3518], ["Ga", 0.5, 0.5, 0.3518], ["Ga", 0.6667, 0.8333, 0.3518], ["Ga", 0.5, 0.0, 0.3518], ["Ga", 0.6667, 0.3333, 0.3518], ["Ga", 0.8333, 0.6667, 0.3518], ["Ga", 0.8333, 0.1667, 0.3518], ["N", 0.1667, 0.6667, 0.3391], ["N", 0.3333, 1.0, 0.3391], ["N", 0.1667, 0.1667, 0.3391], ["N", 0.3333, 0.5, 0.3391], ["N", 0.5, 0.8333, 0.3391], ["N", 0.5, 0.3333, 0.3391], ["N", 0.6667, 0.6667, 0.3391], ["N", 0.8333, 1.0, 0.3391], ["N", 0.6667, 0.1667, 0.3391], ["N", 0.8333, 0.5, 0.3391], ["N", 0.0, 0.8333, 0.3391], ["N", 1.0, 0.3333, 0.3391], ["H", 0.3333, 1.0, 0.3188], ["H", 0.1667, 0.1667, 0.3188], ["H", 0.3333, 0.5, 0.3188], ["H", 0.5, 0.8333, 0.3188], ["H", 0.6667, 0.6667, 0.3188], ["H", 0.6667, 0.1667, 0.3188], ["H", 0.8333, 0.5, 0.3188], ["H", 0.0, 0.8333, 0.3188], ["H", 1.0, 0.3333, 0.3188], ["Ga", 0.0012, 0.5001, 0.0004], ["Ga", 0.1654, 0.8326, 0.0002], ["Ga", 0.9991, 0.9973, 0.9996], ["Ga", 0.1668, 0.3327, 0.9989], ["Ga", 0.3364, 0.6663, 0.9984], ["Ga", 0.3374, 0.1661, 0.9973], ["Ga", 0.506, 0.501, 0.0008], ["Ga", 0.6649, 0.8361, 0.0002], ["Ga", 0.5028, 0.0044, 0.0014], ["Ga", 0.6712, 0.3394, 0.0016], ["Ga", 0.8386, 0.6723, 0.0037], ["Ga", 0.835, 0.1678, 1.0], ["N", 0.1697, 0.6669, 0.0126], ["N", 0.3333, 0.0005, 0.0125], ["N", 0.1691, 0.1656, 0.0116], ["N", 0.3367, 0.4987, 0.0116], ["N", 0.4993, 0.8351, 0.0131], ["N", 0.5005, 0.3325, 0.0124], ["N", 0.6689, 0.6703, 0.0131], ["N", 0.8342, 0.0011, 0.0124], ["N", 0.6708, 0.1721, 0.0128], ["N", 0.8368, 0.5039, 0.0137], ["N", 0.0027, 0.8362, 0.0142], ["N", 0.0012, 0.333, 0.0128], ["Ga", 0.1676, 0.667, 0.0514], ["Ga", 0.333, 0.0004, 0.0515], ["Ga", 0.1674, 0.1666, 0.0509], ["Ga", 0.3332, 0.4999, 0.0512], ["Ga", 0.4993, 0.833, 0.0518], ["Ga", 0.499, 0.3323, 0.0517], ["Ga", 0.6665, 0.6674, 0.0522], ["Ga", 0.8338, 0.0002, 0.0516], ["Ga", 0.6676, 0.1672, 0.052], ["Ga", 0.8344, 0.5002, 0.0525], ["Ga", 0.0013, 0.8346, 0.0526], ["Ga", 0.0005, 0.3332, 0.0516], ["N", 0.0, 0.5, 0.0645], ["N", 0.1667, 0.8333, 0.0645], ["N", 0.0, 0.0, 0.0645], ["N", 0.1667, 0.3333, 0.0645], ["N", 0.3333, 0.6667, 0.0645], ["N", 0.3333, 0.1667, 0.0645], ["N", 0.5, 0.5, 0.0645], ["N", 0.6667, 0.8333, 0.0645], ["N", 0.5, 0.0, 0.0645], ["N", 0.6667, 0.3333, 0.0645], ["N", 0.8333, 0.6667, 0.0645], ["N", 0.8333, 0.1667, 0.0645], ["Ga", 0.0, 0.5, 0.1034], ["Ga", 0.1667, 0.8333, 0.1034], ["Ga", 0.0, 0.0, 0.1034], ["Ga", 0.1667, 0.3333, 0.1034], ["Ga", 0.3333, 0.6667, 0.1034], ["Ga", 0.3333, 0.1667, 0.1034], ["Ga", 0.5, 0.5, 0.1034], ["Ga", 0.6667, 0.8333, 0.1034], ["Ga", 0.5, 0.0, 0.1034], ["Ga", 0.6667, 0.3333, 0.1034], ["Ga", 0.8333, 0.6667, 0.1034], ["Ga", 0.8333, 0.1667, 0.1034], ["N", 0.1667, 0.6667, 0.1162], ["N", 0.3333, 1.0, 0.1162], ["N", 0.1667, 0.1667, 0.1162], ["N", 0.3333, 0.5, 0.1162], ["N", 0.5, 0.8333, 0.1162], ["N", 0.5, 0.3333, 0.1162], ["N", 0.6667, 0.6667, 0.1162], ["N", 0.8333, 1.0, 0.1162], ["N", 0.6667, 0.1667, 0.1162], ["N", 0.8333, 0.5, 0.1162], ["N", 0.0, 0.8333, 0.1162], ["N", 1.0, 0.3333, 0.1162], ["Ga", 0.1667, 0.6667, 0.1551], ["Ga", 0.3333, 1.0, 0.1551], ["Ga", 0.1667, 0.1667, 0.1551], ["Ga", 0.3333, 0.5, 0.1551], ["Ga", 0.5, 0.8333, 0.1551], ["Ga", 0.5, 0.3333, 0.1551], ["Ga", 0.6667, 0.6667, 0.1551], ["Ga", 0.8333, 1.0, 0.1551], ["Ga", 0.6667, 0.1667, 0.1551], ["Ga", 0.8333, 0.5, 0.1551], ["Ga", 0.0, 0.8333, 0.1551], ["Ga", 1.0, 0.3333, 0.1551], ["N", 0.0, 0.5, 0.1679], ["N", 0.1667, 0.8333, 0.1679], ["N", 0.0, 0.0, 0.1679], ["N", 0.1667, 0.3333, 0.1679], ["N", 0.3333, 0.6667, 0.1679], ["N", 0.3333, 0.1667, 0.1679], ["N", 0.5, 0.5, 0.1679], ["N", 0.6667, 0.8333, 0.1679], ["N", 0.5, 0.0, 0.1679], ["N", 0.6667, 0.3333, 0.1679], ["N", 0.8333, 0.6667, 0.1679], ["N", 0.8333, 0.1667, 0.1679], ["Ga", 0.0, 0.5, 0.2069], ["Ga", 0.1667, 0.8333, 0.2069], ["Ga", 0.0, 0.0, 0.2069], ["Ga", 0.1667, 0.3333, 0.2069], ["Ga", 0.3333, 0.6667, 0.2069], ["Ga", 0.3333, 0.1667, 0.2069], ["Ga", 0.5, 0.5, 0.2069], ["Ga", 0.6667, 0.8333, 0.2069], ["Ga", 0.5, 0.0, 0.2069], ["Ga", 0.6667, 0.3333, 0.2069], ["Ga", 0.8333, 0.6667, 0.2069], ["Ga", 0.8333, 0.1667, 0.2069], ["N", 0.1667, 0.6667, 0.2196], ["N", 0.3333, 1.0, 0.2196], ["N", 0.1667, 0.1667, 0.2196], ["N", 0.3333, 0.5, 0.2196], ["N", 0.5, 0.8333, 0.2196], ["N", 0.5, 0.3333, 0.2196], ["N", 0.6667, 0.6667, 0.2196], ["N", 0.8333, 1.0, 0.2196], ["N", 0.6667, 0.1667, 0.2196], ["N", 0.8333, 0.5, 0.2196], ["N", 0.0, 0.8333, 0.2196], ["N", 1.0, 0.3333, 0.2196], ["H", 0.3333, 1.0, 0.2399], ["H", 0.1667, 0.1667, 0.2399], ["H", 0.3333, 0.5, 0.2399], ["H", 0.5, 0.8333, 0.2399], ["H", 0.6667, 0.6667, 0.2399], ["H", 0.6667, 0.1667, 0.2399], ["H", 0.8333, 0.5, 0.2399], ["H", 0.0, 0.8333, 0.2399], ["H", 1.0, 0.3333, 0.2399], ["N", 0.5657, 0.151, 0.7556], ["Si", 0.6728, 0.8432, 0.8926], ["O", 0.1716, 0.0727, 0.8369], ["O", 0.7386, 0.0559, 0.718], ["O", 0.108, 0.9155, 0.7002], ["Zn", 0.3717, 0.7283, 0.899], ["O", 0.336, 0.1849, 0.5958], ["Zn", 0.8584, 0.6242, 0.793], ["Zn", 0.6689, 0.9966, 0.6181], ["Zn", 0.3528, 0.3618, 0.6067], ["N", 0.0041, 0.8299, 0.9148], ["N", 0.253, 0.5929, 0.8735], ["Zn", 0.7338, 0.3212, 0.765], ["Zn", 0.9679, 0.4189, 0.6752], ["Zn", 0.4755, 0.8185, 0.8437], ["Zn", 0.4898, 0.2458, 0.9372], ["Zn", 0.5006, 0.2485, 0.8802], ["O", 0.1436, 0.3097, 0.9622], ["Zn", 0.1304, 0.6522, 0.8557], ["Si", 0.5965, 0.5138, 0.7625], ["Si", 0.4928, 0.6698, 0.6089], ["Si", 0.4381, 0.6652, 0.7338], ["Zn", 0.103, 0.0687, 0.8022], ["Zn", 0.3802, 0.2293, 0.6679], ["Zn", 0.6436, 0.0288, 0.7532], ["N", 0.5313, 0.221, 0.6499], ["O", 0.7177, 0.5263, 0.921], ["Zn", 0.5024, 0.6483, 0.9479], ["Zn", 0.122, 0.1404, 0.6189], ["O", 0.9991, 0.4955, 0.9638], ["Zn", 0.74, 0.7664, 0.8333], ["Si", 0.2037, 0.1877, 0.8605], ["O", 0.4377, 0.1606, 0.8157], ["O", 0.1539, 0.2543, 0.7208], ["Zn", 0.0222, 0.8336, 0.8321], ["O", 0.802, 0.6215, 0.8309], ["O", 0.8403, 0.6847, 0.5946], ["N", 0.3422, 0.6828, 0.5978], ["O", 0.8005, 0.1746, 0.5964], ["O", 0.8071, 0.3262, 0.6383], ["O", 0.547, 0.7257, 0.9117], ["Zn", 0.7946, 0.3901, 0.9045], ["Zn", 0.1836, 0.6994, 0.8055], ["O", 0.0013, 0.5098, 0.7154], ["Zn", 0.1093, 0.4695, 0.8943], ["O", 0.7675, 0.0099, 0.779], ["Si", 0.1595, 0.6377, 0.7214], ["Zn", 0.2652, 0.9035, 0.7112], ["Si", 0.9995, 0.8293, 0.9494], ["O", 0.0587, 0.7628, 0.7953], ["O", 0.4496, 0.0214, 0.6993], ["N", 0.0068, 0.9824, 0.5981], ["Zn", 0.7974, 0.046, 0.6799], ["N", 0.637, 0.8252, 0.5975], ["O", 0.4729, 0.9831, 0.5956], ["O", 0.5128, 0.031, 0.9643], ["O", 0.4724, 0.636, 0.64], ["O", 0.1728, 0.7627, 0.7409], ["O", 0.432, 0.2829, 0.7038], ["O", 0.8268, 0.1623, 0.9621], ["Zn", 0.8263, 0.5269, 0.7163], ["Zn", 0.6125, 0.2021, 0.8323], ["Zn", 0.9032, 0.1712, 0.8961], ["N", 0.9873, 0.9711, 0.961], ["O", 0.8756, 0.4584, 0.7879], ["N", 0.6078, 0.2223, 0.9118], ["Zn", 0.2147, 0.4661, 0.8417], ["Zn", 0.0936, 0.859, 0.7615], ["O", 0.4947, 0.0819, 0.8602], ["Zn", 0.0962, 0.9754, 0.6641], ["Zn", 0.1601, 0.1523, 0.9532], ["O", 0.2656, 0.5845, 0.7327], ["O", 0.5633, 0.736, 0.8227], ["Zn", 0.3106, 0.9761, 0.9465], ["O", 0.7139, 0.5071, 0.6458], ["N", 0.516, 0.7373, 0.7037], ["N", 0.1522, 0.8315, 0.857], ["O", 0.3343, 0.8601, 0.6391], ["N", 0.9576, 0.907, 0.7433], ["Zn", 0.817, 0.8571, 0.6046], ["N", 0.6387, 0.9704, 0.6558], ["Zn", 0.8512, 0.6667, 0.6652], ["Zn", 0.6733, 0.5133, 0.6078], ["O", 0.5638, 0.5261, 0.963], ["Si", 0.7071, 0.5281, 0.9525], ["O", 0.2785, 0.3354, 0.8426], ["O", 0.3067, 0.1828, 0.8826], ["O", 0.5823, 0.8967, 0.8749], ["O", 0.7683, 0.3862, 0.6853], ["O", 0.7458, 0.7723, 0.8743], ["O", 0.0486, 0.1714, 0.7791], ["N", 0.8271, 0.6965, 0.7019], ["Zn", 0.6479, 0.6718, 0.7095], ["Zn", 0.6805, 0.1752, 0.9444], ["Zn", 0.1781, 0.857, 0.8955], ["O", 0.2211, 0.0614, 0.7712], ["Zn", 0.9785, 0.9738, 0.8981], ["N", 0.9464, 0.3459, 0.9097], ["Zn", 0.9278, 0.2405, 0.7222], ["Zn", 0.4482, 0.3471, 0.8219], ["Zn", 0.504, 0.7861, 0.7922], ["Zn", 0.5149, 0.1965, 0.7224], ["Zn", 0.5003, 0.191, 0.6116], ["O", 0.5838, 0.4042, 0.854], ["Zn", 0.8215, 0.9812, 0.9476], ["O", 0.6474, 0.8393, 0.9634], ["O", 0.8469, 0.6775, 0.9634], ["O", 0.91, 0.8933, 0.8114], ["Zn", 0.0335, 0.8241, 0.6102], ["O", 0.1931, 0.8198, 0.5936], ["O", 0.0286, 0.7887, 0.648], ["Zn", 0.4181, 0.1372, 0.7779], ["O", 0.098, 0.5295, 0.6483], ["O", 0.9224, 0.9671, 0.6875], ["Zn", 0.52, 0.7714, 0.6657], ["N", 0.6761, 0.3401, 0.5945], ["O", 0.6875, 0.3802, 0.9644], ["Zn", 0.831, 0.8689, 0.7739], ["N", 0.3504, 0.8821, 0.9148], ["N", 0.806, 0.9833, 0.9085], ["Si", 0.9194, 0.4005, 0.8148], ["O", 0.1688, 0.3388, 0.5979], ["Zn", 0.5146, 0.025, 0.8953], ["Zn", 0.3509, 0.3687, 0.7248], ["N", 0.5083, 0.5317, 0.5954], ["N", 0.3412, 0.665, 0.9602], ["O", 0.5001, 0.3985, 0.7846], ["Zn", 0.1641, 0.7182, 0.6579], ["Zn", 0.1099, 0.2114, 0.6835], ["O", 0.0559, 0.1459, 0.8761], ["O", 0.954, 0.2441, 0.6845], ["O", 0.7176, 0.6598, 0.7761], ["Zn", 0.9994, 0.3383, 0.9471], ["N", 0.1966, 0.1725, 0.6541], ["Si", 0.3363, 0.8353, 0.6076], ["O", 0.3751, 0.8283, 0.8133], ["Zn", 0.5534, 0.9283, 0.7066], ["Si", 0.6959, 0.3565, 0.6562], ["O", 0.6865, 0.4556, 0.7451], ["O", 0.2268, 0.7231, 0.6936], ["O", 0.8472, 0.5384, 0.8768], ["Si", 0.9475, 0.871, 0.7104], ["N", 0.4955, 0.5463, 0.7396], ["N", 0.0885, 0.5186, 0.8242], ["Zn", 0.1676, 0.6605, 0.9536], ["Zn", 0.5095, 0.0406, 0.6608], ["Si", 0.8154, 0.3271, 0.6059], ["N", 0.7886, 0.3614, 0.8368], ["O", 0.9671, 0.4532, 0.5945], ["Zn", 0.1048, 0.1078, 0.7464], ["Zn", 0.1535, 0.4978, 0.615], ["N", 0.1377, 0.8184, 0.9622], ["N", 0.3328, 0.1577, 0.9586], ["O", 0.8885, 0.2615, 0.7572], ["Zn", 0.3157, 0.9962, 0.8407], ["O", 0.901, 0.2458, 0.8087], ["Zn", 0.4652, 0.8549, 0.9486], ["Si", 0.9029, 0.1704, 0.7812], ["O", 0.4984, 0.7956, 0.7552], ["Zn", 0.8337, 0.6826, 0.8966], ["Si", 0.7547, 0.4831, 0.8495]]}, "structure_after_r2scan": {"lattice_angstrom": [[9.567, 5.524, 0.0], [-9.567, 5.524, 0.0], [0.0, 0.0, 50.22]], "sites_fractional": [["Ga", 0.994, 0.4936, 0.5578], ["Ga", 0.1696, 0.8305, 0.5568], ["Ga", 0.0041, 0.9982, 0.5609], ["Ga", 0.1643, 0.3319, 0.5601], ["Ga", 0.3311, 0.6635, 0.559], ["Ga", 0.3326, 0.1675, 0.5592], ["Ga", 0.5012, 0.5027, 0.5582], ["Ga", 0.6601, 0.8305, 0.5591], ["Ga", 0.4985, 0.9982, 0.5577], ["Ga", 0.6646, 0.3323, 0.5576], ["Ga", 0.8345, 0.6669, 0.5578], ["Ga", 0.8298, 0.1626, 0.5587], ["N", 0.1632, 0.6596, 0.5459], ["N", 0.3333, 0.0015, 0.5458], ["N", 0.1655, 0.1665, 0.5468], ["N", 0.3304, 0.498, 0.546], ["N", 0.496, 0.8312, 0.5453], ["N", 0.4984, 0.3339, 0.5457], ["N", 0.6682, 0.6688, 0.5453], ["N", 0.833, 0.9971, 0.5474], ["N", 0.6643, 0.1631, 0.5454], ["N", 0.8327, 0.5, 0.5451], ["N", 0.0036, 0.8328, 0.5458], ["N", 0.9976, 0.3281, 0.5461], ["Ga", 0.1664, 0.6652, 0.5069], ["Ga", 0.3338, 0.0011, 0.5068], ["Ga", 0.1663, 0.1668, 0.5076], ["Ga", 0.3326, 0.4995, 0.5073], ["Ga", 0.4997, 0.833, 0.5068], ["Ga", 0.4996, 0.3336, 0.507], ["Ga", 0.6668, 0.667, 0.5069], ["Ga", 0.8335, 0.9995, 0.5078], ["Ga", 0.6665, 0.1661, 0.5067], ["Ga", 0.8334, 0.5004, 0.5066], ["Ga", 0.0002, 0.8336, 0.507], ["Ga", 0.0002, 0.3323, 0.5071], ["N", 0.0, 0.5, 0.4942], ["N", 0.1667, 0.8333, 0.4942], ["N", 0.0, 0.0, 0.4942], ["N", 0.1667, 0.3333, 0.4942], ["N", 0.3333, 0.6667, 0.4942], ["N", 0.3333, 0.1667, 0.4942], ["N", 0.5, 0.5, 0.4942], ["N", 0.6667, 0.8333, 0.4942], ["N", 0.5, 0.0, 0.4942], ["N", 0.6667, 0.3333, 0.4942], ["N", 0.8333, 0.6667, 0.4942], ["N", 0.8333, 0.1667, 0.4942], ["Ga", 0.0, 0.5, 0.4553], ["Ga", 0.1667, 0.8333, 0.4553], ["Ga", 0.0, 0.0, 0.4553], ["Ga", 0.1667, 0.3333, 0.4553], ["Ga", 0.3333, 0.6667, 0.4553], ["Ga", 0.3333, 0.1667, 0.4553], ["Ga", 0.5, 0.5, 0.4553], ["Ga", 0.6667, 0.8333, 0.4553], ["Ga", 0.5, 0.0, 0.4553], ["Ga", 0.6667, 0.3333, 0.4553], ["Ga", 0.8333, 0.6667, 0.4553], ["Ga", 0.8333, 0.1667, 0.4553], ["N", 0.1667, 0.6667, 0.4425], ["N", 0.3333, 1.0, 0.4425], ["N", 0.1667, 0.1667, 0.4425], ["N", 0.3333, 0.5, 0.4425], ["N", 0.5, 0.8333, 0.4425], ["N", 0.5, 0.3333, 0.4425], ["N", 0.6667, 0.6667, 0.4425], ["N", 0.8333, 1.0, 0.4425], ["N", 0.6667, 0.1667, 0.4425], ["N", 0.8333, 0.5, 0.4425], ["N", 0.0, 0.8333, 0.4425], ["N", 1.0, 0.3333, 0.4425], ["Ga", 0.1667, 0.6667, 0.4035], ["Ga", 0.3333, 1.0, 0.4035], ["Ga", 0.1667, 0.1667, 0.4035], ["Ga", 0.3333, 0.5, 0.4035], ["Ga", 0.5, 0.8333, 0.4035], ["Ga", 0.5, 0.3333, 0.4035], ["Ga", 0.6667, 0.6667, 0.4035], ["Ga", 0.8333, 1.0, 0.4035], ["Ga", 0.6667, 0.1667, 0.4035], ["Ga", 0.8333, 0.5, 0.4035], ["Ga", 0.0, 0.8333, 0.4035], ["Ga", 1.0, 0.3333, 0.4035], ["N", 0.0, 0.5, 0.3908], ["N", 0.1667, 0.8333, 0.3908], ["N", 0.0, 0.0, 0.3908], ["N", 0.1667, 0.3333, 0.3908], ["N", 0.3333, 0.6667, 0.3908], ["N", 0.3333, 0.1667, 0.3908], ["N", 0.5, 0.5, 0.3908], ["N", 0.6667, 0.8333, 0.3908], ["N", 0.5, 0.0, 0.3908], ["N", 0.6667, 0.3333, 0.3908], ["N", 0.8333, 0.6667, 0.3908], ["N", 0.8333, 0.1667, 0.3908], ["Ga", 0.0, 0.5, 0.3518], ["Ga", 0.1667, 0.8333, 0.3518], ["Ga", 0.0, 0.0, 0.3518], ["Ga", 0.1667, 0.3333, 0.3518], ["Ga", 0.3333, 0.6667, 0.3518], ["Ga", 0.3333, 0.1667, 0.3518], ["Ga", 0.5, 0.5, 0.3518], ["Ga", 0.6667, 0.8333, 0.3518], ["Ga", 0.5, 0.0, 0.3518], ["Ga", 0.6667, 0.3333, 0.3518], ["Ga", 0.8333, 0.6667, 0.3518], ["Ga", 0.8333, 0.1667, 0.3518], ["N", 0.1667, 0.6667, 0.3391], ["N", 0.3333, 1.0, 0.3391], ["N", 0.1667, 0.1667, 0.3391], ["N", 0.3333, 0.5, 0.3391], ["N", 0.5, 0.8333, 0.3391], ["N", 0.5, 0.3333, 0.3391], ["N", 0.6667, 0.6667, 0.3391], ["N", 0.8333, 1.0, 0.3391], ["N", 0.6667, 0.1667, 0.3391], ["N", 0.8333, 0.5, 0.3391], ["N", 0.0, 0.8333, 0.3391], ["N", 1.0, 0.3333, 0.3391], ["H", 0.3333, 1.0, 0.3188], ["H", 0.1667, 0.1667, 0.3188], ["H", 0.3333, 0.5, 0.3188], ["H", 0.5, 0.8333, 0.3188], ["H", 0.6667, 0.6667, 0.3188], ["H", 0.6667, 0.1667, 0.3188], ["H", 0.8333, 0.5, 0.3188], ["H", 0.0, 0.8333, 0.3188], ["H", 1.0, 0.3333, 0.3188], ["Ga", 0.0011, 0.5006, 0.0], ["Ga", 0.1641, 0.8328, 1.0], ["Ga", 0.9982, 0.9978, 0.9993], ["Ga", 0.1663, 0.3328, 0.9988], ["Ga", 0.3356, 0.667, 0.9984], ["Ga", 0.3371, 0.1666, 0.997], ["Ga", 0.5044, 0.5016, 0.0015], ["Ga", 0.6646, 0.8367, 0.0], ["Ga", 0.5026, 0.0045, 0.0012], ["Ga", 0.6704, 0.3402, 0.0013], ["Ga", 0.8375, 0.6723, 0.0032], ["Ga", 0.8349, 0.1687, 0.9997], ["N", 0.1688, 0.6677, 0.0127], ["N", 0.3328, 0.0007, 0.0124], ["N", 0.1686, 0.1656, 0.0116], ["N", 0.3354, 0.4991, 0.0119], ["N", 0.4993, 0.8357, 0.0133], ["N", 0.4999, 0.3327, 0.0127], ["N", 0.6691, 0.6713, 0.0134], ["N", 0.8339, 0.002, 0.0125], ["N", 0.6708, 0.1732, 0.0127], ["N", 0.8367, 0.5046, 0.0136], ["N", 0.0013, 0.8363, 0.0141], ["N", 0.001, 0.3336, 0.0128], ["Ga", 0.1675, 0.6671, 0.0513], ["Ga", 0.3329, 0.0004, 0.0512], ["Ga", 0.1673, 0.1666, 0.0507], ["Ga", 0.3328, 0.4998, 0.0512], ["Ga", 0.4993, 0.8331, 0.0516], ["Ga", 0.4989, 0.3322, 0.0516], ["Ga", 0.6668, 0.6678, 0.0522], ["Ga", 0.8337, 0.0004, 0.0514], ["Ga", 0.6676, 0.1674, 0.0517], ["Ga", 0.8344, 0.5004, 0.0522], ["Ga", 0.001, 0.8346, 0.0524], ["Ga", 0.0003, 0.3332, 0.0514], ["N", 0.0, 0.5, 0.0645], ["N", 0.1667, 0.8333, 0.0645], ["N", 0.0, 0.0, 0.0645], ["N", 0.1667, 0.3333, 0.0645], ["N", 0.3333, 0.6667, 0.0645], ["N", 0.3333, 0.1667, 0.0645], ["N", 0.5, 0.5, 0.0645], ["N", 0.6667, 0.8333, 0.0645], ["N", 0.5, 0.0, 0.0645], ["N", 0.6667, 0.3333, 0.0645], ["N", 0.8333, 0.6667, 0.0645], ["N", 0.8333, 0.1667, 0.0645], ["Ga", 0.0, 0.5, 0.1034], ["Ga", 0.1667, 0.8333, 0.1034], ["Ga", 0.0, 0.0, 0.1034], ["Ga", 0.1667, 0.3333, 0.1034], ["Ga", 0.3333, 0.6667, 0.1034], ["Ga", 0.3333, 0.1667, 0.1034], ["Ga", 0.5, 0.5, 0.1034], ["Ga", 0.6667, 0.8333, 0.1034], ["Ga", 0.5, 0.0, 0.1034], ["Ga", 0.6667, 0.3333, 0.1034], ["Ga", 0.8333, 0.6667, 0.1034], ["Ga", 0.8333, 0.1667, 0.1034], ["N", 0.1667, 0.6667, 0.1162], ["N", 0.3333, 1.0, 0.1162], ["N", 0.1667, 0.1667, 0.1162], ["N", 0.3333, 0.5, 0.1162], ["N", 0.5, 0.8333, 0.1162], ["N", 0.5, 0.3333, 0.1162], ["N", 0.6667, 0.6667, 0.1162], ["N", 0.8333, 1.0, 0.1162], ["N", 0.6667, 0.1667, 0.1162], ["N", 0.8333, 0.5, 0.1162], ["N", 0.0, 0.8333, 0.1162], ["N", 1.0, 0.3333, 0.1162], ["Ga", 0.1667, 0.6667, 0.1551], ["Ga", 0.3333, 1.0, 0.1551], ["Ga", 0.1667, 0.1667, 0.1551], ["Ga", 0.3333, 0.5, 0.1551], ["Ga", 0.5, 0.8333, 0.1551], ["Ga", 0.5, 0.3333, 0.1551], ["Ga", 0.6667, 0.6667, 0.1551], ["Ga", 0.8333, 1.0, 0.1551], ["Ga", 0.6667, 0.1667, 0.1551], ["Ga", 0.8333, 0.5, 0.1551], ["Ga", 0.0, 0.8333, 0.1551], ["Ga", 1.0, 0.3333, 0.1551], ["N", 0.0, 0.5, 0.1679], ["N", 0.1667, 0.8333, 0.1679], ["N", 0.0, 0.0, 0.1679], ["N", 0.1667, 0.3333, 0.1679], ["N", 0.3333, 0.6667, 0.1679], ["N", 0.3333, 0.1667, 0.1679], ["N", 0.5, 0.5, 0.1679], ["N", 0.6667, 0.8333, 0.1679], ["N", 0.5, 0.0, 0.1679], ["N", 0.6667, 0.3333, 0.1679], ["N", 0.8333, 0.6667, 0.1679], ["N", 0.8333, 0.1667, 0.1679], ["Ga", 0.0, 0.5, 0.2069], ["Ga", 0.1667, 0.8333, 0.2069], ["Ga", 0.0, 0.0, 0.2069], ["Ga", 0.1667, 0.3333, 0.2069], ["Ga", 0.3333, 0.6667, 0.2069], ["Ga", 0.3333, 0.1667, 0.2069], ["Ga", 0.5, 0.5, 0.2069], ["Ga", 0.6667, 0.8333, 0.2069], ["Ga", 0.5, 0.0, 0.2069], ["Ga", 0.6667, 0.3333, 0.2069], ["Ga", 0.8333, 0.6667, 0.2069], ["Ga", 0.8333, 0.1667, 0.2069], ["N", 0.1667, 0.6667, 0.2196], ["N", 0.3333, 1.0, 0.2196], ["N", 0.1667, 0.1667, 0.2196], ["N", 0.3333, 0.5, 0.2196], ["N", 0.5, 0.8333, 0.2196], ["N", 0.5, 0.3333, 0.2196], ["N", 0.6667, 0.6667, 0.2196], ["N", 0.8333, 1.0, 0.2196], ["N", 0.6667, 0.1667, 0.2196], ["N", 0.8333, 0.5, 0.2196], ["N", 0.0, 0.8333, 0.2196], ["N", 1.0, 0.3333, 0.2196], ["H", 0.3333, 1.0, 0.2399], ["H", 0.1667, 0.1667, 0.2399], ["H", 0.3333, 0.5, 0.2399], ["H", 0.5, 0.8333, 0.2399], ["H", 0.6667, 0.6667, 0.2399], ["H", 0.6667, 0.1667, 0.2399], ["H", 0.8333, 0.5, 0.2399], ["H", 0.0, 0.8333, 0.2399], ["H", 1.0, 0.3333, 0.2399], ["N", 0.5675, 0.1325, 0.7564], ["Si", 0.6675, 0.8422, 0.8919], ["O", 0.1769, 0.0666, 0.8389], ["O", 0.7508, 0.049, 0.7191], ["O", 0.1179, 0.9066, 0.7007], ["Zn", 0.3678, 0.7279, 0.8992], ["O", 0.338, 0.1804, 0.5963], ["Zn", 0.8563, 0.6065, 0.7933], ["Zn", 0.6768, 0.9927, 0.6188], ["Zn", 0.3496, 0.355, 0.6088], ["N", 0.9967, 0.8241, 0.9147], ["N", 0.2725, 0.5958, 0.8709], ["Zn", 0.7343, 0.3032, 0.7656], ["Zn", 0.9762, 0.412, 0.6759], ["Zn", 0.4423, 0.7483, 0.8463], ["Zn", 0.4977, 0.2502, 0.9376], ["Zn", 0.4969, 0.2485, 0.8812], ["O", 0.1438, 0.3087, 0.9624], ["Zn", 0.1367, 0.646, 0.8531], ["Si", 0.6025, 0.5016, 0.7625], ["Si", 0.4939, 0.6642, 0.6091], ["Si", 0.4477, 0.6563, 0.7343], ["Zn", 0.1054, 0.0544, 0.8039], ["Zn", 0.3873, 0.2175, 0.6692], ["Zn", 0.6469, 0.0113, 0.7542], ["N", 0.5383, 0.2128, 0.6505], ["O", 0.6917, 0.5269, 0.9212], ["Zn", 0.4992, 0.6473, 0.9474], ["Zn", 0.1272, 0.1231, 0.6202], ["O", 0.0012, 0.4955, 0.9637], ["Zn", 0.7401, 0.7553, 0.8333], ["Si", 0.2055, 0.1833, 0.8616], ["O", 0.4382, 0.1471, 0.8157], ["O", 0.1566, 0.2443, 0.7223], ["Zn", 0.0181, 0.8114, 0.832], ["O", 0.8091, 0.6125, 0.8319], ["O", 0.8401, 0.6774, 0.595], ["N", 0.3442, 0.6786, 0.5981], ["O", 0.8039, 0.1711, 0.5962], ["O", 0.8122, 0.3208, 0.6381], ["O", 0.5452, 0.728, 0.9121], ["Zn", 0.7985, 0.3719, 0.9019], ["Zn", 0.1782, 0.6741, 0.8023], ["O", 0.0094, 0.4993, 0.7165], ["Zn", 0.1244, 0.4707, 0.8916], ["O", 0.7739, 0.9971, 0.7797], ["Si", 0.1681, 0.6276, 0.722], ["Zn", 0.2747, 0.894, 0.7118], ["Si", 0.9963, 0.8284, 0.949], ["O", 0.0559, 0.7437, 0.7949], ["O", 0.4583, 0.0116, 0.6994], ["N", 0.0076, 0.9732, 0.5985], ["Zn", 0.8076, 0.0419, 0.681], ["N", 0.6385, 0.8201, 0.5977], ["O", 0.4747, 0.9787, 0.5956], ["O", 0.5131, 0.0306, 0.9645], ["O", 0.4748, 0.6316, 0.6402], ["O", 0.1819, 0.7522, 0.7418], ["O", 0.4303, 0.2649, 0.7054], ["O", 0.8296, 0.1637, 0.9622], ["Zn", 0.8346, 0.5182, 0.717], ["Zn", 0.6096, 0.1911, 0.8334], ["Zn", 0.9095, 0.1719, 0.8948], ["N", 0.9859, 0.9708, 0.9609], ["O", 0.866, 0.4369, 0.79], ["N", 0.6124, 0.2179, 0.9124], ["Zn", 0.2125, 0.4494, 0.8395], ["Zn", 0.0962, 0.8457, 0.7617], ["O", 0.4869, 0.0841, 0.862], ["Zn", 0.1039, 0.9671, 0.6648], ["Zn", 0.1606, 0.1517, 0.9521], ["O", 0.2752, 0.5754, 0.7332], ["O", 0.5557, 0.7012, 0.8237], ["Zn", 0.3083, 0.9778, 0.9457], ["O", 0.7172, 0.5, 0.6462], ["N", 0.5271, 0.731, 0.7046], ["N", 0.1511, 0.8207, 0.8574], ["O", 0.3395, 0.8571, 0.6393], ["N", 0.9645, 0.8982, 0.7437], ["Zn", 0.8171, 0.8474, 0.605], ["N", 0.6498, 0.9636, 0.6564], ["Zn", 0.858, 0.6573, 0.6659], ["Zn", 0.6722, 0.5058, 0.6087], ["O", 0.5577, 0.5279, 0.9647], ["Si", 0.698, 0.5297, 0.9524], ["O", 0.2839, 0.3288, 0.8433], ["O", 0.3035, 0.1856, 0.8857], ["O", 0.5714, 0.8846, 0.8734], ["O", 0.7777, 0.3819, 0.6853], ["O", 0.7464, 0.7728, 0.8747], ["O", 0.0542, 0.1628, 0.7814], ["N", 0.837, 0.6885, 0.7026], ["Zn", 0.6575, 0.6635, 0.7103], ["Zn", 0.6811, 0.1674, 0.9438], ["Zn", 0.1706, 0.8486, 0.8955], ["O", 0.2214, 0.0467, 0.7729], ["Zn", 0.9656, 0.9623, 0.8962], ["N", 0.9623, 0.3507, 0.9085], ["Zn", 0.9401, 0.2335, 0.7235], ["Zn", 0.4513, 0.3359, 0.8215], ["Zn", 0.5024, 0.7633, 0.7936], ["Zn", 0.5178, 0.1822, 0.7236], ["Zn", 0.5019, 0.1842, 0.6124], ["O", 0.5839, 0.3981, 0.8539], ["Zn", 0.82, 0.98, 0.9466], ["O", 0.6468, 0.8407, 0.9637], ["O", 0.8425, 0.6768, 0.9634], ["O", 0.9122, 0.8807, 0.8123], ["Zn", 0.0336, 0.8124, 0.6108], ["O", 0.1963, 0.8162, 0.5938], ["O", 0.034, 0.7807, 0.6484], ["Zn", 0.4187, 0.1206, 0.7779], ["O", 0.1017, 0.5239, 0.6485], ["O", 0.9344, 0.9614, 0.6879], ["Zn", 0.5313, 0.765, 0.6668], ["N", 0.677, 0.3344, 0.5948], ["O", 0.6833, 0.3844, 0.9645], ["Zn", 0.836, 0.8567, 0.7741], ["N", 0.3472, 0.8792, 0.9155], ["N", 0.8001, 0.9848, 0.9078], ["Si", 0.9132, 0.3812, 0.8165], ["O", 0.1709, 0.3376, 0.5978], ["Zn", 0.5138, 0.0185, 0.8948], ["Zn", 0.3543, 0.3582, 0.7257], ["N", 0.5069, 0.5241, 0.596], ["N", 0.341, 0.667, 0.9606], ["O", 0.506, 0.3868, 0.7845], ["Zn", 0.1735, 0.713, 0.6586], ["Zn", 0.1161, 0.2005, 0.6847], ["O", 0.0536, 0.1404, 0.8757], ["O", 0.9638, 0.2389, 0.6853], ["O", 0.7223, 0.648, 0.7761], ["Zn", 0.0031, 0.34, 0.9462], ["N", 0.2053, 0.1665, 0.6547], ["Si", 0.3396, 0.8315, 0.6078], ["O", 0.3659, 0.7893, 0.8138], ["Zn", 0.5657, 0.9227, 0.7074], ["Si", 0.7023, 0.3503, 0.6565], ["O", 0.6936, 0.443, 0.7455], ["O", 0.2337, 0.7123, 0.6942], ["O", 0.8398, 0.5293, 0.8787], ["Si", 0.9572, 0.8633, 0.7108], ["N", 0.5033, 0.5354, 0.7396], ["N", 0.0841, 0.5003, 0.8245], ["Zn", 0.1677, 0.663, 0.9525], ["Zn", 0.5191, 0.0329, 0.6613], ["Si", 0.8177, 0.3228, 0.6059], ["N", 0.7895, 0.3473, 0.84], ["O", 0.9681, 0.4511, 0.5946], ["Zn", 0.1099, 0.0991, 0.7482], ["Zn", 0.1559, 0.4933, 0.6153], ["N", 0.1346, 0.8187, 0.9622], ["N", 0.3355, 0.1605, 0.9585], ["O", 0.8957, 0.2523, 0.7586], ["Zn", 0.3137, 0.9867, 0.8414], ["O", 0.893, 0.2264, 0.8102], ["Zn", 0.4654, 0.8562, 0.9479], ["Si", 0.9063, 0.1583, 0.7825], ["O", 0.5083, 0.7828, 0.7565], ["Zn", 0.8226, 0.6729, 0.8973], ["Si", 0.7548, 0.473, 0.8505]]}, "definitions": "The barrier for holes is the channel's valence edge less the insulator's, and that for electrons is the insulator's conduction edge less the channel's. By our own rule, the glass's valence edge passes over one filled level for every 20 anions, which in oxides usually puts it 0.2 to 0.7 eV under the highest, and with nitrogen can put it further. Its conduction edge passes over up to as many empty levels that are spread over fewer than ten atoms.", "run_times": ["r²SCAN and HSE06 on the channel's crystal (4 atoms): 11 s on 16 vCPUs (Intel Xeon).", "melt, quench and vibrations of the glass with PET-MAD, 6 runs (143 atoms): 1,059 to 3,430 s each on 4 vCPUs (AMD EPYC, Intel Xeon).", "r²SCAN relaxation of the glass in the DFT code, 6 runs (143 atoms): 361 to 1,495 s each on 16 vCPUs (Intel Xeon).", "levels of the glass in the DFT code, once with HSE06 and twice with dielectric-dependent PBE0, 6 runs (143 atoms): 1,026 to 1,611 s each on 16 vCPUs (Intel Xeon).", "melt and quench of the insulator on the channel with PET-MAD, 10 runs (329 atoms): 772 to 2,306 s each on 16 vCPUs (AMD EPYC, Intel Xeon).", "r²SCAN relaxation of the stack in the DFT code, 10 runs (419 atoms): 436 to 1,204 s each on 16 vCPUs (Intel Xeon)."]}